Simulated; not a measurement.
{"formula": "CsDyCdSe3", "space_group": "Cmcm", "property": "the band gap in LAK, TASK, mTASK or HLE17, semilocal stand-ins for a hybrid", "method": {"name": "a meta-GGA made for gaps, starting from the crystal as relaxed in r²SCAN+rVV10", "program": "VASP 6.6.1", "settings": {"functional": "HLE17"}, "run_in": "HLE17", "in_general": "Each meta-GGA is self-consistent on the ground state's structure and magnetic order, without spin–orbit coupling. In our tests against measured gaps, mean errors for s–p semiconductors and wide-gap insulators were: TASK +0.1 and −0.5 eV, mTASK +0.4 and +0.5, LAK −0.2 and −2.4, HLE17 −0.3 and −1.7, and r²SCAN −0.6 and −2.5. All were low for oxides with empty d shells, and TASK averaged −0.7 in oxides and fluorides. VASP gives the levels, and our own scripts find the band edges. Any check in GPAW calls Libxc through a wrapper of our own for LAK and HLE17, and makes some of its PAW files afresh.", "caveats": ["HLE17's authors scaled its exchange and correlation empirically, partly to match semiconductors' measured band gaps, and this crystal may have been among those used.", "Our PAW files hold the 4f electrons of Dy in the core, as those of a trivalent ion, so its 4f moments and levels are left out unless a method treats that shell by name."]}, "structure": {"cell": {"a": 4.239, "b": 15.825, "c": 11.058}, "sites": [["Cs", "4c", 0, 0.257, 0.25], ["Dy", "4a", 0, 0, 0], ["Cd", "4c", 0, 0.543, 0.25], ["Se", "4c", 0, 0.9407, 0.25], ["Se", "8f", 0, 0.3792, 0.5439]], "relaxed_in": "r²SCAN+rVV10", "starting_structure": "a measured one from the Crystallography Open Database"}, "values": {"band_gap_in_HLE17_in_eV": 2.85, "excess_of_the_least_direct_gap_over_the_band_gap_in_HLE17_in_eV": 0.04}, "notes_on_the_results": {"notes": ["Band gap in HLE17, by VASP, on the structure that r²SCAN+rVV10 gave: 2.85 eV, indirect, from Γ to the zone-boundary point k = (0, 1, 0). The least direct gap is 2.90 eV, at Γ. Here k is in the reciprocal axes of the conventional cell.", "Band gap in r²SCAN+rVV10 itself, by our DFT code in the ground state: 2.63 eV, indirect, from Γ to the zone-boundary point k = (0, 1, 0)."]}, "run_times": {"this_calculation": ["VASP, HLE17 ground state and band-edge search (12 atoms, 24 k-points): 3.0 min on 16 vCPUs (AMD EPYC)."]}}